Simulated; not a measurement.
{"formula": "CrPd3Cu", "space_group": "C2/c", "property": "magnetic ground state among collinear orders", "method": {"name": "r²SCAN", "program": "dft", "known_error": "On metals of V to Ni other than oxides and halides in our tests, it told rightly whether a magnet has a net moment or is an antiferromagnet in 82 of 96, made strong magnets' net moments 14% too large on average, and gave moments to 13 of 22 that have no magnetic order. Its competing phases and elements may have used any of our builds. Put on one zero, their energies agreed within 0.13 meV per atom in nine of ten, but about one magnetic run in fifty ended in another state."}, "notes": ["The moments are spins alone, and a site's is that within a sphere whose radius is about 0.4 of its atom's shortest bond.", "A label such as Pd1 counts that element's sites, in the structure's order.", "r²SCAN puts the magnetic metals Cr, Fe and Co too low in energy beside many of their compounds, so one that has been made can seem unstable, most of all where that element is among its competing phases.", "Plain r²SCAN's moments in the antiferromagnetic metals that we tested were about right where the measured ones are large, but 1 to 2 μB too high where those are about 2 μB or less. Plain r²SCAN also gives moments, small or large, to many metals that have no magnetic order."], "caution": "Some of these results are doubtful; see the notes after them.", "structure": {"cell": {"a": 4.624, "b": 13.855, "c": 4.609, "beta": 106.33}, "sites": [["Cr", "4e", 0, 0.1505, 0.25], ["Pd", "4e", 0, 0.5534, 0.25], ["Pd", "4e", 0, 0.7497, 0.25], ["Pd", "4e", 0, 0.9454, 0.25], ["Cu", "4e", 0, 0.3518, 0.25]], "relaxed_in": "r²SCAN", "starting_structure": "a calculated one from the Alexandria database"}, "values": {"magnetic_order": "antiferromagnetic", "kind_of_order_is_decided_in_this_method": true, "net_moment_μB_per_formula_unit": 0.0, "site_moments_μB": {"Cr": [3.29, -3.29], "Pd1": [0.04, -0.04], "Pd3": [0.04, -0.04], "Cu": [0.03, -0.03]}, "list_of_orders": [{"order": "the ground state's order (spins opposed in all of the Cr–Cr pairs at 3.94 Å, 1/3 at 4.59 Å and all at 4.80 Å)", "energy_meV_per_magnetic_atom": -112}, {"order": "spins opposed in all of the Cr–Cr pairs at 3.94 Å, half at 4.59 Å and 3/4 at 4.80 Å", "energy_meV_per_magnetic_atom": -109}, {"order": "spins opposed in all of the Cr–Cr pairs at 3.94 Å, 2/3 at 4.59 Å and half at 4.80 Å", "energy_meV_per_magnetic_atom": -105}, {"order": "spins opposed in half of the Cr–Cr pairs at 3.94 Å, half at 4.59 Å and all at 4.80 Å", "energy_meV_per_magnetic_atom": -100}, {"order": "parallel spins", "energy_meV_per_magnetic_atom": 0}]}, "ground_state": {"method": "r²SCAN", "program": "dft", "energy_above_hull_meV_per_atom": 23}, "notes_on_the_results": {"notes": ["By their coarse meshes of k-points, the list's energies can be several meV off.", "Spins are opposed in all of the Cr–Cr pairs at 3.91 Å and in 1/3 at 4.61 Å. The spins form alternating (010) layers, 2.8 to 4.2 Å apart.", "This is the lowest state found from 12 collinear starts. The list's distances and energies, per Cr, are from rougher runs with fewer k-points, on the structure relaxed from parallel spins. With the two compared states relaxed and with the full k-points, this state lies 115 meV per Cr below parallel spins. The list leaves out further states, from −94 up.", "By our own fit to the orders' energies, the couplings compete. So a non-collinear order, which this search leaves out, may be lower."]}}